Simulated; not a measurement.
{"property": "migration barrier of a dopant or an impurity", "host": "HfO2", "host_structure": "monoclinic", "guest": "H", "defect": "interstitial H", "charge": -1, "unpaired_electrons": 0, "choice_of_charge": "A rough first look in r²SCAN tried the charges +1 and −1. This one was taken as the lowest of those over part of the gap. It needn't be the stable one at a given Fermi level.", "definition": "The highest point of the lowest path that was found on which the guest can travel without end in at least one direction, counted from the defect's lowest form (a form is a relaxed local minimum), at a fixed charge and spin. As for diffusion in equilibrium, the path needn't pass through that form, though a guest that starts there has to get out of it first. The guest may take a host atom's site while that atom stays beside it (within 3.3 Å for the lowest form, unless the path has a lower one, and about 4.7 Å on the way, or 0.3 Å more in the larger cell). It leaves out the energy to form the defect, and any trapping at others.", "method": "Plane-wave PAW DFT in our DFT code, on the host's r²SCAN lattice, with the supercell fixed and all atoms free. Forms were relaxed from many starts and joined by climbing-image elastic bands, in r²SCAN at 420 eV, in 96 sites with one mean-value k-point. The search then went on from its low forms and hops in 240 sites with the Γ point. In all it took 70 relaxations and 36 bands in r²SCAN. r²SCAN's barrier is from single points on the deciding structures, at 520 eV with one mean-value k-point. HSE06's adds to each of those the change from r²SCAN to HSE06 in the 96-site cell, where both relaxed the forms and the bands. HSE06 had no search of its own. The barrier has no spin polarisation. Single points at 420 eV, with the searches' k-points, then tested the lowest form and the highest saddle against r²SCAN's triplet and, if that lay under 2.5 eV above, against a start with opposite spins. Warnings about magnetism can come from those. A charged cell has a uniform background, and no correction, which would nearly cancel in a barrier. There is no zero-point, thermal, spin–orbit or added dispersion term.", "known_errors": "Against measured barriers of interstitials, r²SCAN missed 13 in covalent semiconductors, mostly silicon, by 0.11 eV on average (at worst 0.75 too low); 5 of H, Li and He in TiO₂, SnO₂ and In₂O₃ by 0.42 eV on average (at worst 1.15 too low); and 10 loosely measured ones, most in nitrides, by 0.43 eV on average (at worst 1.15 too low). HSE06 did about as well. None was of a halogen or in HfO₂, ZrO₂ or Al₂O₃, and a measured barrier can include trapping or be along a harder direction. The search can miss a lower form or path. A second one, with other random starts and twice the effort, moved 3 of 97 barriers by over 0.1 eV. VASP, on the same structures, came within 0.02 eV of 18 r²SCAN barriers of closed-shell defects in hosts with a gap, on average, and 0.11 at worst.", "doubts": ["Some of these results are doubtful; see the notes after them."], "migration_barrier_eV": {"r2SCAN": 1.63, "HSE06": 1.63}, "r2SCAN_barrier_is_for_travel": "within the (1 0 0) plane", "directions": {"about": "These are r²SCAN's as relaxed, and those by extent count from form A. Directions and planes are in the conventional cell, and stand for their equivalents, which together may span more dimensions than one path does. All but the lowest had a lighter search, and so are upper bounds.", "r2SCAN_barriers_by_extent_of_travel_eV": {"within the (1 0 0) plane": 1.63, "in all three dimensions": 2.07}}, "path": {"about": "Structures and energies here are r²SCAN's as relaxed, before the final single points, and energies count from form A. A letter stands for all of a form's copies by symmetry, and a hop may be taken either way. Up to five of the lowest forms are listed, with those on the path. Other atoms than those named may lie well off their sites.", "forms": {"A": {"r2SCAN_energy_eV": 0.0, "is": "H between the sites. Nearest to the guest are 2 Hf at 1.97 to 1.99 Å and 4 O at 2.14 to 2.24 Å."}, "B": {"r2SCAN_energy_eV": 2.89, "is": "H between the sites. Nearest to the guest are 1 O at 0.98 Å and 1 O at 1.79 Å."}}, "hops": [{"hop": 1, "between": ["A", "A"], "largest_moves": "H by 4.1 Å", "r2SCAN_energies_along_it_eV": [0.0, 0.3, 0.7, 0.77, 1.36, 1.63, 1.42, 1.16, 0.89, 0.28, 0.0], "is_the_highest": true}], "a_sequence_of_hops_that_repeats": [1], "at_the_highest_saddle": "Nearest to the guest are 2 Hf at 1.83 to 1.87 Å and 4 O at 1.95 to 2.11 Å."}, "r2SCAN_as_relaxed_by_sites_in_the_supercell_eV": {"96": 2.13, "240": 1.63, "96, for the larger cell's form and saddle": 1.66}, "structures": {"about": "The cells are the host's r²SCAN ones. The atoms are those within 4.5 Å of the guest, in Å from it, as r²SCAN relaxed them. The saddle needn't lie beside the lowest form.", "space_group": "P2_1/c (14)", "conventional_cell_ang": [[5.114, 0.0, 0.0], [0.0, 5.182, 0.0], [-0.871, 0.0, 5.223]], "supercell_ang": [[-3.373, 10.363, -10.446], [3.373, 10.363, 10.446], [14.471, 0.0, 5.223]], "lowest_form": ["H 0.00 0.00 0.00", "Hf 0.51 -0.10 -1.90", "Hf 0.05 1.92 0.51", "O -1.32 0.75 1.52", "O 1.87 1.01 -0.42", "O 1.25 -1.67 -0.62", "O -0.58 1.59 -1.47", "Hf 2.26 -0.53 1.00", "O -1.64 -2.02 0.34", "O 0.70 -1.65 2.00", "O 1.19 0.97 2.21", "O -1.22 -1.15 -2.24", "Hf -2.83 -0.52 1.07", "Hf 0.09 -3.12 0.59", "Hf -0.38 -0.08 3.22", "O -1.64 3.14 0.28", "O -3.45 0.94 -0.38", "O -2.08 -1.21 2.95", "O 2.10 1.02 -3.00", "Hf -2.38 2.52 -1.60", "O 1.18 3.62 -0.61", "Hf -2.38 -2.68 -1.56", "O 1.61 -1.66 -3.20", "O -0.20 0.52 -3.91", "O -0.66 -3.77 -1.30", "Hf 2.75 2.50 -1.60", "O 3.50 -2.05 0.33", "O 0.73 3.48 1.99", "Hf 2.77 -2.71 -1.59", "O 4.03 0.54 1.29", "O -3.96 -1.57 -0.60", "O 3.02 -1.18 2.91", "O -3.02 1.03 -2.99"], "highest_saddle": ["H 0.00 0.00 0.00", "Hf -0.58 1.04 -1.39", "Hf 1.65 0.60 0.64", "O 0.66 -1.00 1.54", "O -1.95 -0.58 -0.20", "O 1.36 0.24 -1.52", "O 0.23 2.07 0.35", "Hf -1.13 -1.98 1.20", "O -2.24 2.14 -0.43", "O -1.32 -0.41 -2.81", "O -2.20 -0.41 2.40", "O 0.46 -2.53 -2.08", "Hf 2.25 -1.54 -1.90", "O 3.33 -0.51 -0.22", "O 0.44 2.63 -2.18", "Hf -3.38 0.62 0.75", "O 0.03 -3.50 0.50", "Hf -1.13 3.24 1.19", "O 2.89 2.21 -0.45", "Hf -2.93 -1.53 -1.84", "O 2.92 -0.45 2.41", "O 2.38 2.07 2.15", "O -2.27 -3.05 -0.45", "Hf 1.34 -1.55 3.40", "O -0.38 2.53 3.06", "O -2.71 2.10 2.16", "O 0.15 -0.03 4.09", "O -0.41 -2.62 3.13", "O 2.84 -3.01 -0.44", "O -1.87 2.11 -3.09", "Hf -1.57 1.05 3.80", "O 1.53 -1.00 -3.87", "O -4.14 -0.02 -1.17", "Hf -0.70 -4.12 -1.42", "Hf -0.26 -1.96 -4.03"]}, "notes_on_the_results": {"doubts": ["The r²SCAN search in the smaller supercell gave a path whose top lies 0.5 eV above this path's highest saddle in that same cell. The larger one's search is lighter, so a still lower path is likelier than usual."]}, "warnings_in_any_run_including_those_set_aside": {"cutoff_below_recommended": "The cutoff of 420 eV is below the recommended 500 eV.", "changed_orbitals": "An atom's p, d or f electrons moved to other orbitals or atoms between two SCF runs."}, "run_times": ["a first look at one charge, with several r²SCAN relaxations side by side, in our DFT code (97 atoms): 468 s on 16 vCPUs (AMD EPYC).", "a stretch of the search, which is many r²SCAN relaxations and elastic bands, in our DFT code, 3 runs (97 to 241 atoms): 1,066 to 6,168 s each on 16 vCPUs (AMD EPYC).", "r²SCAN single point, in our DFT code, 2 runs (97 atoms): 30 s each on 16 vCPUs (AMD EPYC).", "r²SCAN single point, at the higher cutoff and on the finer mesh, in our DFT code, 2 runs (241 atoms): 108 to 121 s each on 16 vCPUs (AMD EPYC).", "relaxations in r²SCAN and then in HSE06, in our DFT code (97 atoms): 156 s on 16 vCPUs (AMD EPYC).", "elastic bands in r²SCAN and then in HSE06, with their ends' relaxations, in our DFT code (97 atoms): 960 s on 16 vCPUs (AMD EPYC).", "HSE06 single point, in our DFT code (97 atoms): 99 s on 16 vCPUs (AMD EPYC).", "r²SCAN single points that test a closed shell against spin-polarised states, in our DFT code, 3 runs (97 to 241 atoms): 83 to 310 s each on 16 vCPUs (AMD EPYC)."]}